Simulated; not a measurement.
{"formula": "Y", "space_group": "P6_3/mmc", "property": "the elastic constants, and the bulk, shear and Young's moduli, in HSE06", "method": {"name": "small strains in HSE06, starting from the crystal as relaxed in HSE06", "program": "dft", "run_in": "HSE06", "in_general": "The crystal is relaxed in HSE06, with D3 dispersion if its ground state is in HSE06+D3 or has layers, chains or molecules, and strained slightly along each independent direction, in its magnetic order. Each cell's atoms are relaxed on a coarse k-mesh, and r²SCAN's change of stress on a fine one corrects for that, except in magnetic, correlated or nearly gapless insulators. The moduli are Hill's means at 0 K. The DFT code relaxes the crystal and each strained cell's atoms, and gives the stresses. Our own scripts combine them and fit the constants."}, "caution": "Some of these results are doubtful; see the notes after them.", "structure": {"cell": {"a": 3.65, "c": 5.886}, "sites": [["Y", "2c", "1/3", "2/3", 0.25]], "relaxed_in": "HSE06", "starting_structure": "a measured one from the Crystallography Open Database"}, "values": {"bulk_modulus_in_HSE06_in_GPa": 42, "shear_modulus_in_HSE06_in_GPa": 31, "Young's_modulus_in_HSE06_in_GPa": 75}, "notes_on_the_results": {"notes": ["The DFT code strained the relaxed crystal in HSE06. Its largest moment is 0.41 μB. Its stresses are corrected for a coarse k-mesh by runs of r²SCAN. r²SCAN has next to no gap there, so that correction is rough. HSE06 is poor for d metals. In a magnetic alloy or element, HSE06 has several states of the d orbitals, and one of lower symmetry may lie below this one. In our tests in HSE06 one did in four of eight such metals, by 0.04 to 0.21 eV per atom.", "Elastic constants in GPa (atoms relaxed under strains of about 2%, x along a and y in the plane of a and b): C₁₁ = 86.0, C₁₂ = 29.5, C₁₃ = 15.2, C₃₃ = 91.0, C₄₄ = 30.3.", "A polycrystal, by Hill's mean: bulk modulus 42.5 GPa, shear modulus 31.1 GPa, Young's modulus 75.0 GPa, Poisson's ratio 0.21.", "With 1,176 k-points on the coarse mesh in place of 847, the bulk and shear moduli are 42.5 and 31.0 GPa, and single strains' stiffnesses move by up to 1%.", "Held at the hybrid's lattice and not its own, and with its atoms relaxed, r²SCAN gives a bulk modulus of 40.7 GPa and a shear modulus of 28.3 GPa."], "on_the_method": {"caveats": ["The DFT code strained the relaxed crystal in HSE06. Its largest moment is 0.41 μB. Its stresses are corrected for a coarse k-mesh by runs of r²SCAN.", "With 1,176 k-points on the coarse mesh in place of 847, the bulk and shear moduli are 42.5 and 31.0 GPa, and single strains' stiffnesses move by up to 1%.", "r²SCAN has next to no gap there, so that correction is rough. HSE06 is poor for d metals. In a magnetic alloy or element, HSE06 has several states of the d orbitals, and one of lower symmetry may lie below this one. In our tests in HSE06 one did in four of eight such metals, by 0.04 to 0.21 eV per atom."]}}, "run_times": {"this_calculation": ["r²SCAN relaxation in a fixed cell for the elastic constants, 5 runs (2 atoms, 6,776 k-points, spin-polarised): from 8 s (1 step) to 2.4 min (4 steps) on 16 vCPUs, summing to 5.0 min.", "HSE06 relaxation in a fixed cell for the elastic constants, 5 runs (2 atoms, 847 k-points, spin-polarised): from 1.7 min (1 step) to 7.8 min (2 steps) on 16 vCPUs (Intel Xeon), summing to 19 min.", "r²SCAN single point for the elastic constants, 12 runs (2 atoms, spin-polarised): from 16 s (847 k-points) to 71 s (6,776 k-points) on 4 vCPUs (Intel Xeon), summing to 8.9 min.", "r²SCAN single point for the elastic constants, 2 runs (2 atoms, 6,776 k-points, spin-polarised): 53 to 54 s each on 16 vCPUs.", "HSE06 single point for the elastic constants, 4 runs (2 atoms, 1,176 k-points, spin-polarised): 2.6 to 17 min each on 16 vCPUs (Intel Xeon), summing to 34 min.", "Together these used 17 vCPU-hours."]}}